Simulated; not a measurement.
{"formula": "Zr2Cu2Ga", "space_group": "P4/mbm", "property": "relaxed structure and formation energy", "method": {"name": "r²SCAN", "program": "dft", "known_error": "On alloys and other crystals with few anions or none in our tests, it missed measured formation enthalpies by 0.05 eV per atom and volumes by 1.5% on average. Its competing phases and elements may have used any of our builds. Put on one zero, their energies agreed within 0.13 meV per atom in nine of ten, but about one magnetic run in fifty ended in another state."}, "notes": ["A learned potential took the relaxation's first steps, and DFT finished it. No distortion of lower symmetry was looked for, except any that an order of spins or orbitals brings, so the crystal may be unstable against one.", "The hull is built from a list of measured and predicted phases of these elements, in the same method. Most of those were relaxed by a learned potential and then loosely by DFT, which in a few left the potential's cell as it was.", "In our tests the cohesive energies of 22 transition metals missed by 0.4 eV per atom on average, and a compound carries its elements' errors in proportion.", "The states at the Fermi level are averaged over about 0.1 eV.", "The formation energy is relative to ω-Zr (lower in r²SCAN than its usual form), fcc Cu and α-Ga.", "Our list of phases has no other structure of this formula, so none was compared."], "structure": {"cell": {"a": 6.583, "c": 3.895}, "sites": [["Zr", "4g", 0.1706, 0.6706, 0], ["Cu", "4h", 0.3697, 0.8697, 0.5], ["Ga", "2b", 0, 0, 0.5]], "relaxed_in": "r²SCAN", "before_relaxation": {"source": "a calculated one from the Alexandria database", "space_group": "P4/mbm", "cell": {"a": 6.634, "c": 3.925}, "sites": [["Zr", "4g", 0.1698, 0.6698, 0], ["Cu", "4h", 0.3692, 0.8692, 0.5], ["Ga", "2b", 0, 0, 0.5]]}}, "values": {"formation_energy_eV_per_atom": -0.336, "energy_above_hull_meV_per_atom": 63, "cohesive_energy_eV_per_atom": 4.74, "band_gap_eV": 0.0, "states_at_fermi_level_per_eV_per_atom": 0.64, "unenhanced_sommerfeld_coefficient_mJ_per_K2_per_mol_of_atoms": 1.5, "density_g_per_cm3": 7.46, "volume_Å3_per_atom": 16.88, "magnetic_order": "none", "dimensions_of_bonding": 3, "is_polar": false, "nearest_neighbours_Å": {"Cu–Cu": 2.43, "Cu–Ga": 2.58, "Zr–Cu": 2.69}, "neighbours": {"Zr": "6 Cu (2 at 2.69 and 4 at 2.79 Å), 4 Ga at 3.12 Å and 5 Zr (1 at 3.18 and 4 at 3.45 Å)", "Cu": "1 Cu at 2.43 Å, 2 Ga at 2.58 Å and 6 Zr (2 at 2.69 and 4 at 2.79 Å)", "Ga": "4 Cu at 2.58 Å and 8 Zr at 3.12 Å [cuboctahedron]"}, "shortest_distances_of_other_pairs_Å": {"Ga–Ga": 3.89}, "lowest_mixture_of_other_formulas": [{"formula": "Zr3Cu8", "space_group": "Pnma", "share_of_atoms": 0.55, "formation_energy_eV_per_atom": -0.181, "structure_is_from": "the Materials Project"}, {"formula": "Zr3Ga2", "space_group": "P4/mbm", "share_of_atoms": 0.25, "formation_energy_eV_per_atom": -0.619, "structure_is_from": "the Materials Project"}, {"formula": "ZrGa", "space_group": "I4_1/amd", "share_of_atoms": 0.2, "formation_energy_eV_per_atom": -0.724, "structure_is_from": "the Materials Project"}], "energy_above_that_mixture_meV_per_atom": 63}, "notes_on_the_results": {"notes": ["No lower state came from starting with parallel or opposed spins."]}, "run_times": {"relaxation_and_ground_state": ["The learned potential PET-MAD, first guess at the structure, which DFT may not use (10 atoms): 13 s on 4 vCPUs (AMD EPYC).", "r²SCAN single point, 11 runs: from 9 s (10 atoms, 180 k-points, light settings) to 31 s (10 atoms, 180 k-points, spin-polarised, light settings) on 4 vCPUs (AMD EPYC), summing to 3.2 min.", "r²SCAN single point (20 atoms, 96 k-points, spin-polarised, light settings): 15 s on 16 vCPUs (AMD EPYC).", "r²SCAN relaxation (10 atoms, 216 k-points, 5 steps): 23 s on 4 vCPUs (AMD EPYC).", "r²SCAN single point with band energies (10 atoms, 250 k-points, bands at 148 k-points): 10 s on 16 vCPUs (AMD EPYC).", "Together these used 22 vCPU-minutes."]}}